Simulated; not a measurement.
{"step": "C2H2* → 2 CH*", "covered_by": "CHC*, 3 in the cell, or 3.0 a nm²", "face": "Rh(111)", "about": "Part of a network of reactions for the thermal atomic layer deposition of Rh on itself. The slab was cut from the crystal at rev-vdW-DF2's lattice (a = 3.811 Å), and is 6.6 Å thick, with its lowest 50% of atoms held. In rev-vdW-DF2's tests of this slab with Cl, CO and an adatom, a finer k-mesh than the energies' moved an energy of adsorption by up to 0.01 eV (0.6%), a wider cell (where the site was the same) by 0.04 eV (2.1%), and more held layers by 0.06 eV (3.0%), where the percentages are of those energies' mean size. The clean slab has no moment in rev-vdW-DF2, but r²SCAN+rVV10 has a magnetic state that is 3 meV an atom lower, which isn't used.", "method": "Plane-wave PAW DFT in our DFT code. rev-vdW-DF2 made the structures and vibrations, from starts that learned potentials proposed, and r²SCAN+rVV10, optB88-vdW and RPBE are single points on those structures. optB88-vdW is close kin to rev-vdW-DF2, so their agreement shows little. RPBE has no dispersion, so it binds large fragments too weakly, to the slab and to each other. A star marks what is adsorbed. Energies are electronic, with no zero-point energy unless they say so. PET-MAD ran with D3 dispersion. The slab is Rh64, with its lowest 32 atoms held, in a cell of 1.01 nm² by 22.5 Å, with a dipole correction. Its k-mesh is 2×2 shifted for structures and 3×3 shifted for energies, which are extrapolated from a Gaussian smearing of 0.2 eV. Each energy had a search for lower electronic states. rev-vdW-DF2's also tested for a magnet, and the other methods have spin only where it found one. In a bond or a structure the slab's atoms are marked (s) and the layer's (l), and z is from the slab's highest atom under the layer alone. Atoms count as bonded within 1.22 times the sum of their covalent radii plus 0.1 Å, and hollows of different stacking aren't told apart. Wavenumbers are with the slab held still, so by the reduced mass the stretch of a bond to one of its atoms is too low, by up to about half where that atom is much the lighter. The layer is held still too, so the stretch of a heavy atom's bond to one of its light atoms can be several times too low. The layer's copies are spectators, and whatever the equation names is added to them. Every structure has that same count, which stay whole on the slab but are arranged anew, and its energy is taken against the layer alone, as its own search arranged it, which needn't be the lowest way. What is added can squeeze the spectators into the rest of a small cell, which can cost more than on a wide face at this coverage. Only a metal atom that is added, bare or in a complex, may bond to spectators, and not if one of its ligands is their like. Any other bond to one counts as another species, and so as another step. Whether such a layer would form, or last at a process's temperature, isn't tested here. Each reactant and product is at its lowest found, in a cell of its own with the whole layer.", "the_layer_alone_in_rev-vdW-DF2": {"copies_by_their_bonds": {"C to 3 Rh (×2)": 3}}, "search": "The learned potential PET-MAD began 18 scans and 40 guesses with the bonds half made, tried tops in 112 further arrangements of the spectators, and refined the lowest. DFT tried 3 of its lowest paths, and a lower one may exist. Moves between sites, of the spectators too, are taken to be faster than the step.", "known_errors": ["Against 15 barriers of small molecules on Ru, Rh, Ir and NiAl, derived from measurements (three are those of functionals that match molecular beams, one of them RPBE), the mean absolute error was 0.41 eV (46% of the mean size) in rev-vdW-DF2, 0.50 (55%) in r²SCAN+rVV10, 0.35 (39%) in optB88-vdW and 0.16 (18%) in RPBE. On average rev-vdW-DF2 put the 7 from the gas 0.56 eV (77%) too low, the 5 splittings on the surface 0.29 eV (31%) too low and the 3 recombinations 0.28 eV (22%) too high. In rev-vdW-DF2, 29 differences between them of over 0.2 eV (0.87 on average) were 58% off, and 86% had the right sign. So rev-vdW-DF2 missed our pass mark (0.2 eV and 25%, with differences under 50% off and 85% right in sign). RPBE met it. Trends between faces are barely tested. No measured case had a halogen, a precursor or a large ligand, or was on Mo or a silicide.", "That check is of clean faces. Among spectators only two values were checked, water's binding among O on Ru and CO's barrier to burning among O on Rh (with 0.44 of a layer, against the measured 0.5), and the mean absolute error was 0.18 eV (20% of the mean size) in rev-vdW-DF2, 0.33 (37%) in r²SCAN+rVV10, 0.18 (21%) in optB88-vdW and 0.27 (30%) in RPBE. These are too few for a pass.", "A lower arrangement may exist. A fragment that is no step's reactant has seldom had such a start.", "Of 161 random states and tops on covered faces, a search twice as long from another seed found one lower by over 0.1 eV for 29 (18%), by 1.12 eV at most, and only a higher one for 25. It found one for 1 of the 2 that had none.", "In 14 random cases with no spin in the narrower cells, VASP's r²SCAN+rVV10 gave the saddles' heights over their two ends within 0.008 eV of this program's on average (1.0% of their mean size), and 0.04 eV at worst."], "outcome": "The top is a saddle that was converged on DFT's forces, with a negative curvature along its mode. DFT relaxations from its two sides gave the structures before and after it. Those could stop at 0.05 eV/Å, so either may be a shelf and no true minimum.", "top_above_the_reactants_eV": {"covered": {"rev-vdW-DF2": 0.88, "r²SCAN+rVV10": 0.87, "optB88-vdW": 0.92, "RPBE": 0.9, "range": "0.05 eV, 6% of their mean size (0.05 eV without RPBE)"}, "clean": {"rev-vdW-DF2": 0.68, "r²SCAN+rVV10": 0.65, "optB88-vdW": 0.73, "RPBE": 0.72}}, "top_above_the_free_molecule_eV": {"covered": {"rev-vdW-DF2": -1.78, "r²SCAN+rVV10": -2.07, "optB88-vdW": -1.61, "RPBE": -0.97, "range": "1.10 eV, 68% of their mean size (0.46 eV without RPBE)", "signs": "agree"}, "clean": {"rev-vdW-DF2": -2.18, "r²SCAN+rVV10": -2.5, "optB88-vdW": -1.98, "RPBE": -1.37}}, "top_above_the_products_eV": {"covered": {"rev-vdW-DF2": 1.19, "r²SCAN+rVV10": 1.18, "optB88-vdW": 1.37, "RPBE": 1.5, "range": "0.32 eV, 24% of their mean size (0.19 eV without RPBE)"}, "clean": {"rev-vdW-DF2": 1.14, "r²SCAN+rVV10": 1.21, "optB88-vdW": 1.13, "RPBE": 1.13}}, "reaction_energy_eV": {"covered": {"rev-vdW-DF2": -0.32, "r²SCAN+rVV10": -0.31, "optB88-vdW": -0.45, "RPBE": -0.59, "range": "0.28 eV, 67% of their mean size (0.14 eV without RPBE)", "signs": "agree"}, "clean": {"rev-vdW-DF2": -0.46, "r²SCAN+rVV10": -0.57, "optB88-vdW": -0.4, "RPBE": -0.4}}, "rise_of_the_top_from_the_clean_face_eV": {"rev-vdW-DF2": 0.39, "r²SCAN+rVV10": 0.43, "optB88-vdW": 0.37, "RPBE": 0.4, "range": "0.06 eV, 15% of their mean size (0.06 eV without RPBE)", "signs": "agree"}, "rates": {"about": "By transition-state theory, at kT/h over the highest in free energy of the top and the two sides, with no tunnelling, diffusion or count of equivalent paths. Where two fragments meet, a constant is per site, and is to be multiplied by both coverages. The adsorbate's atoms vibrate harmonically on a rigid slab, with imaginary modes and those under 50 cm⁻¹ raised to that, which understates the entropy of what is loosely bound. They leave out the layer's own vibrations and the entropy of its arrangements.", "°C": [200, 300, 400], "forward": {"rev-vdW-DF2_zero_point_change_to_the_top_eV": -0.06, "rev-vdW-DF2_prefactor_over_the_top_at_300_°C_per_s": "4.4e+12", "log10_rate_constant_per_s": {"rev-vdW-DF2": [3.9, 5.5, 6.6], "r²SCAN+rVV10": [4.0, 5.5, 6.6], "optB88-vdW": [3.4, 5.1, 6.2], "RPBE": [3.6, 5.2, 6.4], "range": [0.6, 0.4, 0.4], "range_without_RPBE": [0.6, 0.4, 0.4]}}, "backward": {"rev-vdW-DF2_zero_point_change_to_the_top_eV": 0.0, "rev-vdW-DF2_prefactor_over_the_top_at_300_°C_per_s": "6.6e+12", "log10_rate_constant_per_s": {"rev-vdW-DF2": [0.1, 2.4, 3.9], "r²SCAN+rVV10": [0.3, 2.5, 4.0], "optB88-vdW": [-1.8, 0.8, 2.6], "RPBE": [-3.1, -0.3, 1.7], "range": [3.4, 2.8, 2.3], "range_without_RPBE": [2.1, 1.7, 1.4]}}, "from_the_gas": {"about": "Of an ideal gas that is trapped at every collision, and then either leaves or takes this step, on 15 sites a nm². It assumes a free way to where the path begins, which may be a ready hole in the layer, so the real chance may be orders of magnitude lower.", "collisions_per_site_and_s_at_10_Pa": [16000.0, 14000.0, 13000.0], "log10_chance_per_collision_if_the_way_in_is_free": {"rev-vdW-DF2": [0.0, 0.0, 0.0], "r²SCAN+rVV10": [0.0, 0.0, 0.0], "optB88-vdW": [0.0, 0.0, 0.0], "RPBE": [0.0, 0.0, 0.0], "range": [0.0, 0.0, 0.0], "range_without_RPBE": [0.0, 0.0, 0.0]}}}, "in_rev-vdW-DF2": {"apart": {"C2H2*": "C to 2 Rh (×2)", "CH*": "C to 3 Rh"}, "along_the_path": {"before": {"eV_against_the_top_on_the_structures_mesh": -0.73, "parting_C1–C3_Å": 1.42, "bonded": "C to 3 Rh (×2)"}, "top": {"eV_against_the_top_on_the_structures_mesh": 0.0, "parting_C1–C3_Å": 2.29, "bonded": "C to 3 Rh (×2)"}, "after": {"eV_against_the_top_on_the_structures_mesh": -0.92, "parting_C1–C3_Å": 2.76, "bonded": "C to 3 Rh (×2)"}}, "at_the_top": {"bonds_to_the_slab_Å": {"C1–Rh(s)": [1.91, 1.99, 2.06], "C3–Rh(s)": [1.87, 1.96, 2.44]}, "own_bonds_Å": {"C1–H2": 1.1, "C3–H4": 1.1}, "bader_charge_e": -0.46, "bader_charges_e": {"C1": -0.32, "H2": 0.07, "C3": -0.31, "H4": 0.09}, "work_function_eV": {"the_layer_alone": 4.79, "with_it": 4.44}, "wavenumbers_cm-1": "249i 340 462 528 605 638 670 707 806 844 2982 3012", "to_the_nearest_spectators_Å": ["C3–C(l) 3.57", "C1–C(l) 4.05", "C3–C(l) 4.49"], "structure_Å": "C1 0.00 0.00 1.24; H2 0.00 0.09 2.33; C3 0.43 -2.25 1.29; H4 0.35 -2.29 2.39; Rh(s) -1.30 -0.99 0.11; Rh(s) 1.39 -1.02 0.10; Rh(s) 0.03 1.36 -0.10; Rh(s) -0.04 -3.39 -0.11; C(l) 2.72 -4.99 1.12; C(l) 2.89 2.82 1.46; C(l) -4.05 -2.54 1.13"}}, "notes": ["On the clean face, the C–C distance is already 2.11 Å in the minimum before the saddle, which is past what counts as a bond."], "doubts": ["The barrier to getting through the layer from the gas has no estimate here, and may be what limits this step."], "run_times": ["a search for a fragment's layers with the learned potential PET-MAD (97 atoms): 1,938 s on 16 vCPUs (AMD EPYC).", "anneals by molecular dynamics, and relaxations with a learned potential, and not DFT (73 atoms): 109 s on one shared H100.", "relaxations with a learned potential, and not DFT (73 atoms): 1 s on one shared H100.", "rev-vdW-DF2 relaxation of a slab in our DFT code, 5 runs (73 atoms): 52 to 64 s each on 16 vCPUs (AMD EPYC).", "rev-vdW-DF2 single point on a slab in our DFT code, with a search for lower electronic states, 4 runs (73 to 77 atoms): 65 to 412 s each on 16 vCPUs (AMD EPYC, Intel Xeon).", "a search for a fragment's poses with the learned potential PET-MAD (68 atoms): 91 s on 16 vCPUs (AMD EPYC).", "a search for a step's saddles with the learned potential PET-MAD, 3 runs (68 to 77 atoms): 241 to 930 s each on 16 vCPUs (AMD EPYC).", "a search for a fragment's poses among spectators with the learned potential PET-MAD (77 atoms): 145 s on 16 vCPUs (AMD EPYC).", "rev-vdW-DF2 search for a saddle and its ends in our DFT code, with the learned potential PET-MAD choosing the steps (77 atoms): 1,787 s on 16 vCPUs (Intel Xeon).", "r²SCAN+rVV10 single point on a slab in our DFT code, with a search for lower electronic states, 2 runs (73 to 77 atoms): 132 to 150 s each on 16 vCPUs (AMD EPYC).", "optB88-vdW single point on a slab in our DFT code, with a search for lower electronic states, 2 runs (73 to 77 atoms): 165 to 168 s each on 16 vCPUs (Intel Xeon).", "RPBE single point on a slab in our DFT code, with a search for lower electronic states, 2 runs (73 to 77 atoms): 36 to 113 s each on 16 vCPUs (AMD EPYC, Intel Xeon).", "rev-vdW-DF2 force constants of an adsorbate by finite differences in our DFT code (77 atoms): 439 s on 16 vCPUs (Intel Xeon)."]}